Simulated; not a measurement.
{"formula": "KMnNpTe3", "space_group": "P2_1/m", "property": "band gap", "method": {"name": "HSE06, without phonons or spin–orbit coupling", "program": "dft", "known_error": "We have no test on such magnets, and in our tests on four magnetic dioxides of actinides HSE06 missed the measured gap by 0.3 eV on average."}, "notes": ["Whether the gap is direct is judged in the zone of the magnetic cell, which is twice as large as the crystal's primitive cell and folds its bands.", "HSE06 with spin–orbit coupling isn't set up here for magnets.", "Spin–orbit coupling, which is left out, splits a partly filled f shell, and may change this gap markedly.", "The remaining notes are on the crystal's structure and ground state.", "A partly filled 5f shell has several states in r²SCAN, and a calculation can end in one that is up to 0.1 eV per atom above the lowest, with another gap and another ranking of the magnetic orders.", "The ground state's moments on neptunium are the spins alone, without the orbital moments that spin–orbit coupling brings. The real moments on neptunium, and their order, may be quite different, or they may vanish.", "r²SCAN+rVV10 can choose the wrong magnetic order, or give one to a crystal that really has none."], "caution": "Some of these results are doubtful; see the notes after them.", "values": {"band_gap_eV": 1.73, "gap_type": "indirect", "least_direct_gap_eV": 1.79, "band_gap_with_spin_orbit_eV": null}, "structure": {"cell": {"a": 9.576, "b": 4.49, "c": 10.215, "beta": 105.27}, "sites": [["K", "2e", 0.1988, 0.25, 0.2345], ["Mn", "2e", 0.0791, 0.25, 0.5987], ["Np", "2e", 0.6722, 0.25, 0.1434], ["Te", "2e", 0.1001, 0.25, 0.8655], ["Te", "2e", 0.5458, 0.25, 0.8286], ["Te", "2e", 0.7904, 0.25, 0.4729]], "relaxed_in": "r²SCAN+rVV10", "starting_structure": "a calculated one from the Alexandria database"}, "ground_state": {"method": "r²SCAN+rVV10", "program": "dft", "energy_above_hull_meV_per_atom": null, "band_gap_eV": 0.7, "band_gap_with_spin_orbit_eV": 0.66, "magnetic_order": "antiferromagnetic"}, "notes_on_the_results": {"notes": ["HSE06's state is the lower of two that were found with the d or f orbitals filled differently, by 1 meV per atom.", "The remaining notes are on the crystal's structure and ground state.", "A run with spin–orbit coupling can settle in several states, so it was started both afresh and from the saved density of a run without the coupling. The two ended under 1 meV per Np atom apart, which is too close to rank. The values with the coupling are those of the fresh start, and the start from the density had a gap of 0.56 eV. These starts can't rule out a still lower state. Each run that read the density was on the DFT code, and its time includes a repeat of the run that saved it."]}, "run_times": {"this_property": ["HSE06 single point with band energies, 2 runs (24 atoms, 15 k-points, bands at 7 k-points, spin-polarised): 49 to 61 min each on 32 vCPUs (Intel Xeon).", "PBEsol+U single point (24 atoms, 6 k-points, spin-polarised): 7.5 min on 4 vCPUs (Intel Xeon).", "PBEsol+U search for the lowest filling of the orbitals, with its SCF unconverged (24 atoms, 6 k-points, spin-polarised, light settings): 8.1 min on 4 vCPUs (Intel Xeon).", "Together these used 60 vCPU-hours."]}}